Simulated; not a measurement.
{"formula": "CaAgP", "space_group": "P-62m", "property": "point defect", "of": {"defect": "interstitial Ag"}, "method": {"name": "r²SCAN supercell at one k-point, searched from several starting structures in PBEsol, corrected for its size, and set against HSE06's band edges", "program": "VASP 6.6.1, with our DFT code for the band edges and the permittivity, and pydefect 0.10.1 for the correction", "known_error": "This sort of defect wasn't checked systematically, but donors' levels deeper than 0.1 eV were 0.4 eV from measured ones on average, and anion vacancies' 0.6 eV; formation energies were 0.5 eV off for Schottky and Frenkel pairs, nearly all in halides, and a like calculation of neutral oxygen vacancies was 0.8 eV off; those tests had no host whose gap r²SCAN closes."}, "notes": ["Charges from +3 to −1 were calculated, in a supercell of 54 atoms whose images lie 10.9 Å apart. There, at one mean-value k-point, away from Γ, VASP relaxed ten defect structures with PBEsol, and then, with r²SCAN, the best at each charge that the defect held. A relaxation stops, often at its first step in the second functional, once it is predicted to gain under 4 meV more in the first or 8 meV in the second, and that gain is counted. One that runs out of steps may have up to 50 meV left. The size correction (after Kumagai and Oba) uses a static permittivity of 18 to 25 by axis, from our DFT code's perturbation theory with r²SCAN. That functional gives this crystal next to no gap, so the permittivity is a rough one, from a coarse k-mesh that avoids the points of high symmetry.", "Where Ag has a partly filled d or f shell, its levels are less sure, since r²SCAN misplaces such a shell."], "caution": "Some of these results are doubtful; see the notes after them.", "values": {"host_band_gap_eV": 0.15, "stable_charges": [1, 0], "transition_levels": [{"charges": "+1/0", "above_valence_band_eV": 0.15, "below_conduction_band_eV": 0.01, "kind": "shallow donor"}], "formation_energy_with_fermi_level_at_valence_band_top_eV": {"+1": 3.29, "0": 3.44}, "formation_energy_with_fermi_level_in_mid_gap_eV": 3.37, "growth_for_these_energies": {"favours_the_defect": "most", "chemical_potentials_from_elements_at_0_K_eV": {"Ag": 0.0}, "in_equilibrium_with": ["elemental Ag"]}, "opposite_growth": {"chemical_potentials_from_elements_at_0_K_eV": {"Ag": -0.06}, "in_equilibrium_with": ["solid CaP from the Materials Project"], "adds_to_formation_energy_eV": 0.06}}, "structure": {"cell": {"a": 7.031, "c": 4.184}, "sites": [["Ca", "3f", 0.4119, 0, 0], ["Ag", "3g", 0.7482, 0, 0.5], ["P", "1a", 0, 0, 0], ["P", "2d", "1/3", "2/3", 0.5]], "relaxed_in": "r²SCAN", "starting_structure": "a measured one from the Crystallography Open Database"}, "ground_state": {"method": "r²SCAN", "program": "our DFT code", "energy_above_hull_meV_per_atom": 0, "magnetic_order": "none"}, "notes_on_the_results": {"notes": ["Aligned by the mean electrostatic potential, HSE06's valence-band top lies 0.21 eV below r²SCAN's, and its conduction-band bottom 0.06 eV below r²SCAN's, whose gap is 0.01 eV with the supercell's settings. Since its bands meet or nearly do, r²SCAN's edges needn't be the same states as HSE06's, so whatever rests on them is rough. Unless it is said below, a deep level stays put while those edges move, so its depth changes by that edge's shift.", "The level (+1/0) is shallow: no deeper state of its electron was found by a search that began in PBEsol, and a hydrogen-like model with a calculated band mass of 0.18 free-electron masses binds it by under 0.01 eV.", "At a charge of +1, it has 2 P at 2.33 to 2.40 Å and 3 Ag at 2.50 Å, and 3 Ag atoms have moved 0.7 Å away from it.", "With the Fermi level at the valence-band top, the formation energy is 4.90 eV at a charge of −1. By these runs that charge is never stable, and in a larger cell the defect may not keep it.", "Only its likeliest places were calculated, so a lower one may have been missed. With so narrow a gap in r²SCAN the bands are far from parabolic, so the band mass is rough, and so is a shallow level's depth. Only the nearest neighbours are listed, so longer bonds may be left out.", "The remaining notes are on the crystal's structure and ground state.", "The ground state's bands, in r²SCAN, touch or overlap only slightly, and that functional can close a real gap."]}, "run_times": {"this_property": ["Our DFT code, r²SCAN single point (9 atoms, 96 k-points): 9 s on 4 vCPUs (AMD EPYC).", "Our DFT code, HSE06 single point with band energies, 3 runs (9 atoms, 112 k-points): from 54 s (bands at 1 k-point) to 71 s (bands at 3 k-points) on 16 vCPUs (AMD EPYC), summing to 3.1 min.", "Our DFT code, r²SCAN single point with band energies (9 atoms, 112 k-points, bands at 4 k-points): 10 s on 4 vCPUs (AMD EPYC).", "Our DFT code, r²SCAN DFPT permittivity and Born charges with their ground state (9 atoms, 54 k-points): 4.7 min on 4 vCPUs (AMD EPYC).", "Our DFT code, r²SCAN DFPT Γ-point phonons with their ground state (9 atoms, 54 k-points): 16 min on 4 vCPUs (AMD EPYC).", "pydefect, finite-size charge corrections, 10 runs: 2 to 3 s each on 4 vCPUs (AMD EPYC), summing to 26 s.", "Its runs, timed or not, include those on the perfect crystal, and any on an element, but not those behind its hull of competing phases."]}}